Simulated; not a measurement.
{"formula": "BaMo3O10", "space_group": "P2_1/c", "property": "pair of antisites", "of": {"defect": "Ba and Mo on each other's sites", "ends_as": "another defect, in which an exchanged atom lies far from the site that it was given", "charge": 0}, "method": {"name": "r²SCAN supercell, relaxed in a fixed cell", "program": "dft", "known_error": "It wasn't checked against measurement; in our tests larger cells changed it by up to 0.52 eV, and may change it by more where the two atoms aren't neighbours or leave their sites."}, "notes": ["Two nearby atoms of unlike elements, from among Ba and Mo, were exchanged in a supercell of 112 atoms that repeats every 10.4 Å, and all atoms were relaxed in the fixed cell.", "Only the neutral defect was calculated, though in a crystal with a gap a charged one may cost less.", "An element's sites are numbered in the order in which the structure lists them.", "The remaining notes are on the crystal's structure and ground state.", "The gap in r²SCAN is typically 20 to 30% too narrow, by our tests."], "caution": "Some of these results are doubtful; see the notes after them.", "structure": {"cell": {"a": 7.063, "b": 7.571, "c": 15.136, "beta": 106.34}, "sites": [["Ba", "4e", 0.1779, 0.1276, 0.3165], ["Mo", "4e", 0.2817, 0.1371, 0.6002], ["Mo", "4e", 0.3296, 0.6474, 0.6348], ["Mo", "4e", 0.3479, 0.6276, 0.4148], ["O", "4e", 0.1068, 0.1468, 0.6607], ["O", "4e", 0.111, 0.6113, 0.6617], ["O", "4e", 0.1464, 0.1297, 0.4877], ["O", "4e", 0.189, 0.6153, 0.3066], ["O", "4e", 0.1961, 0.636, 0.4909], ["O", "4e", 0.3439, 0.6127, 0.1195], ["O", "4e", 0.3663, 0.1205, 0.1149], ["O", "4e", 0.4318, 0.1128, 0.929], ["O", "4e", 0.4332, 0.6394, 0.9157], ["O", "4e", 0.4953, 0.135, 0.7577]], "relaxed_in": "r²SCAN", "starting_structure": "a calculated one from the Materials Project"}, "values": {"energy_to_exchange_two_nearby_atoms_eV": 2.5}, "ground_state": {"method": "r²SCAN", "program": "dft", "energy_above_hull_meV_per_atom": 6, "magnetic_order": "none"}, "notes_on_the_results": {"notes": ["The cheapest pair is Ba–Mo3 (4.33 Å), whose exchange takes 2.50 eV.", "The exchanged Mo ends 1.6 Å and the exchanged Ba ends 1.5 Å from the site that it was given, so the energy is that of what the swap turns into, and not of a plain pair of antisites. The distances that shorten by 0.4 Å or more, to under 3.6 Å, are 2 Mo–O from 2.70 to 1.72 Å, 1 Mo–O from 2.12 to 1.70 Å, 1 Mo–O from 2.44 to 1.73 Å, 2 Mo–O from 2.86 to 1.95 Å, 2 Ba–O from 3.57 to 2.78 Å, 1 Ba–O from 3.19 to 2.77 Å and 22 more, which may include new bonds. In all, 1 Mo, 1 Ba and 2 O move by 0.7 to 2.7 Å.", "The crystal's gap in r²SCAN is 2.75 eV, and the swap leaves 10.0 electrons in it, about 0.5 eV above the valence band (from 0.3 to 0.7 eV in this cell). Further filled levels lie up to about 0.3 eV above the valence band.", "A learned potential (PET-OMat) gave DFT its first guesses, and found no other low minimum by pushing the atoms around this pair, leaving aside any in which it goes back. Also relaxed: another Ba–Mo3 (4.33 Å), at the same energy; Ba–Mo2 (4.22 Å) from its first guess, 0.53 eV higher; another Ba–Mo2 (4.22 Å), 0.53 eV higher; Ba–Mo2 (4.22 Å) from a pushed guess, 1.03 eV higher. Further pairs were relaxed only with that potential, which puts Ba–Mo2 (3.84 Å), another Ba–Mo2 (3.84 Å), Ba–Mo1 (4.15 Å) and 15 more higher, though it can misrank them, but can't rule out Ba–Mo2 (3.75 Å), Ba–Mo1 (4.29 Å), another Ba–Mo1 (4.29 Å) and Ba–Mo2 (3.76 Å).", "The remaining notes are on the crystal's structure and ground state.", "The crystal's relaxation began in space group P2_1 with 56 atoms in the primitive cell, and ended within 0.03 Å of the higher symmetry of space group P2_1/c."]}, "run_times": {"this_property": ["The learned potential PET-OMat, relaxations of a supercell with an antisite pair (112 atoms, 26 defect positions): 4.3 min on 16 vCPUs (Intel Xeon).", "r²SCAN relaxation in a fixed cell, 6 runs (112 atoms, 4 k-points): from 48 s (8 steps) to 81 s (9 steps) on 16 vCPUs (AMD EPYC), summing to 6.0 min.", "r²SCAN single point, 13 runs: from 22 s (56 atoms, 24 k-points) to 57 s (112 atoms, 4 k-points, spin-polarised) on 16 vCPUs (AMD EPYC), summing to 10 min.", "r²SCAN single point (56 atoms, 8 k-points): 24 s on 4 vCPUs (AMD EPYC).", "Together these used 5.5 vCPU-hours.", "Its runs, timed or not, include those on the perfect crystal."]}}